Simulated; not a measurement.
{"formula": "Gd3CuSiS7", "space_group": "P6_3", "property": "Bader charges", "method": {"name": "r²SCAN, with Bader's analysis of the density", "program": "our DFT code", "known_error": "In our tests on over 100 crystals, our DFT code's and VASP's mean charges of an element differed by 0.01 e in the median, and by about 0.3 e at most, in perchlorates, where our DFT code's match a calculation with all the electrons."}, "notes": ["Sites are numbered by element in the order of the structure's list, and are given only where an element's atoms differ by 0.05 e or more.", "A Bader charge is not an oxidation state: in a salt it's usually smaller, and in an alloy it also counts how the atoms share the space.", "Our own script averages the atoms' charges, and gives any maximum of the density on a bond between two like atoms of a non-metal or metalloid to those atoms.", "The remaining notes are on the crystal's structure and ground state.", "The gap in r²SCAN is typically 20 to 30% too narrow, by our tests.", "r²SCAN can choose the wrong magnetic order, or give one to a crystal that really has none."], "caution": "The crystal's structure or ground state is in some doubt; see the notes after the results.", "values": {"mean_charges_e": {"Gd": 1.95, "Cu": 0.39, "Si": 2.71, "S": -1.28}, "charges_of_unlike_sites_e": {"S1": -1.38, "S2": -1.18, "S3": -1.34}, "mean_basin_volumes_Å3": {"Gd": 16.6, "Cu": 12.7, "Si": 5.3, "S": 25.5}}, "structure": {"cell": {"a": 9.976, "c": 5.72}, "sites": [["Gd", "6c", 0.1271, 0.3571, 0], ["Cu", "2a", 0, 0, 0.4634], ["Si", "2b", "1/3", "2/3", 0.5888], ["S", "2b", "1/3", "2/3", 0.2217], ["S", "6c", 0.0911, 0.2544, 0.4771], ["S", "6c", 0.1088, 0.5851, 0.7349]], "relaxed_in": "r²SCAN", "starting_structure": "a calculated one from the Materials Project"}, "ground_state": {"method": "r²SCAN", "program": "our DFT code", "energy_above_hull_meV_per_atom": 0, "magnetic_order": "ferrimagnetic", "kind_of_order_is_decided_in_this_method": false}, "notes_on_the_results": {"notes": ["The remaining notes are on the crystal's structure and ground state.", "The magnetic order is undecided, since the lowest states are too close to rank with confidence.", "The gap depends on the order: in r²SCAN and on the same k-points, another state, with opposed spins and no net moment, has a gap that is 0.05 eV wider."]}, "run_times": {"this_property": ["Our DFT code, r²SCAN single point with Bader charges (24 atoms, 128 k-points, spin-polarised): 3.0 min on 16 vCPUs (AMD EPYC)."]}}